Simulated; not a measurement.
{"material": "amorphous Zr₆₃Si₂₉Ti₈ oxide", "family": "optical oxide films and glasses", "design": {"base": "Zr", "second": "Ti", "second_percent": 8, "third": "Si", "third_percent": 29, "fourth": null, "fourth_percent": 0}, "nominal_atomic_percent": {"O": 66.67, "Si": 9.67, "Ti": 2.67, "Zr": 21.0}, "method": "One cell of this glass, which learned potentials quenched from the melt and DFT then relaxed. One cell's values scatter about the glass's. Springs kept the hot anions from pairing. So fast a quench leaves more disorder than a real glass has, and the composition may really crystallise or unmix. VASP then calculated the cells in r²SCAN+rVV10 at one k-point, without spin. A cell counts as relaxed if no force is over 0.15 eV/Å. A learned potential proposes how the ions follow a strain or a field, and directions in which it slides are pinned. That can leave one cell's modulus a fifth too high. The moduli are Voigt's averages, an upper bound. Neighbours are counted within 1.32 times the cation's usual distance to its three nearest anions, and their means are over the cations. The mean bond length averages each kind of bond's median. The formation energy is from the elements' crystals and molecules, whose runs had their own cutoff and k-meshes, with no correction. The electrons' responses are plain r²SCAN's. The spectrum is of independent electrons on a finer mesh, with the empty bands raised by HSE06's shift. Tauc's line is fitted where α is 30,000 to 200,000 per cm, and no gap is given where it ends well below the cells' lowest transitions. The index is at 633 nm, from ε∞ in a finite field, with that spectrum's dispersion.", "check_against_measurements": {"summary": "Against measurements on dense films and bulk glasses of oxides and oxynitrides, this method's mean error, and its root-mean-square error in a change, were: density 1% low and 5% (45 cases); Young's modulus 18% low and 21% (29 cases); index 1% high and 3% (34 cases); dielectric constant κ 3% low and 37% (76 cases); Tauc gap 13% low and 23% (31 cases, and 1 with no value). Over amorphous materials of all sorts, they were 1% high and 2% for 50 bond lengths, and 1% high and 13% for 53 coordination numbers. No formation energy or thermal conductivity was compared.", "properties": {"density": {"bar": "met", "least_change_taken_as_resolved": "12%"}, "Young's modulus": {"bar": "missed, with an error in a change of 21% (23% among films), against a bar of 11% and 64% for predicting no change", "least_change_taken_as_resolved": "26%"}, "refractive index": {"bar": "missed, with an error in a change of 4.1% among films, against a bar of 3.5% and 19% for predicting no change", "least_change_taken_as_resolved": "7%"}, "dielectric constant κ": {"bar": "missed, with an error in a change of 37% (45% among films), against a bar of 15% and 90% for predicting no change", "least_change_taken_as_resolved": "57%"}, "Tauc gap": {"bar": "missed, with an error in a change of 23%, against a bar of 9% and 39% for predicting no change", "least_change_taken_as_resolved": "26%"}, "mean bond length": {"bar": "missed, with an error in a change of 2.7% among films, against a bar of 2% and 22% for predicting no change", "least_change_taken_as_resolved": "4%"}, "mean coordination number": {"bar": "missed, with an error in a change of 13% (15% among films), against a bar of 10% and 69% for predicting no change", "least_change_taken_as_resolved": "17%"}}}, "known_limit": "In the comparison with measurements, five of nine films with much La or Zr had a calculated κ of 1.6 to 1.8 times the measured one, though two of LaLuO₃ had a third too little. So a rise in κ that comes from adding either may not be real.", "atoms_in_the_cell": {"O": 66, "Si": 9, "Ti": 3, "Zr": 21}, "density_g_per_cm3": 4.396, "youngs_modulus_gpa": 105.182, "mean_coordination": 5.485, "mean_bond_length_angstrom": 1.998, "formation_energy_ev_per_atom": -3.402, "static_dielectric_constant": 13.992, "refractive_index": 1.994, "tauc_gap_ev": 4.763, "bulk_modulus_gpa": 92.773, "shear_modulus_gpa": 40.114, "electronic_dielectric_constant": 3.856, "hse06_gap_between_levels_at_gamma_ev": 4.777, "failures": [], "structure_from_the_learned_potential": {"cubic_cell_side_angstrom": 10.867, "positions_angstrom": {"O": [[2.744, 9.959, 6.098], [8.193, 4.058, 5.82], [9.122, 6.69, 7.568], [0.948, 0.328, 4.56], [5.599, 9.617, 7.303], [5.665, 5.004, 1.448], [4.845, 0.934, 8.771], [2.051, 2.831, 4.526], [8.249, 10.733, 2.632], [6.874, 5.534, 8.076], [10.194, 5.03, 9.449], [1.414, 6.392, 1.566], [7.06, 6.925, 3.187], [5.736, 2.398, 2.223], [6.084, 9.205, 4.125], [1.808, 1.58, 7.104], [0.073, 4.936, 3.523], [9.871, 0.119, 10.825], [10.127, 1.45, 2.039], [6.198, 7.718, 0.92], [5.539, 10.705, 1.964], [5.806, 3.273, 10.068], [0.719, 2.205, 9.395], [7.988, 4.532, 2.956], [10.578, 3.091, 6.948], [8.359, 7.035, 10.22], [0.341, 8.458, 0.32], [8.417, 2.689, 0.782], [2.952, 4.93, 5.858], [8.185, 8.964, 6.079], [5.968, 3.154, 7.202], [0.482, 3.465, 0.972], [2.203, 0.611, 0.876], [3.755, 8.462, 1.143], [10.433, 9.25, 3.624], [2.254, 9.408, 9.305], [7.67, 4.71, 10.594], [3.894, 0.869, 3.477], [3.327, 7.457, 7.412], [7.513, 9.913, 0.366], [8.155, 9.586, 8.793], [10.071, 0.842, 7.806], [8.846, 7.997, 1.744], [2.631, 9.26, 3.218], [2.348, 4.598, 9.69], [10.076, 2.625, 4.244], [9.736, 5.602, 1.385], [4.542, 1.263, 6.196], [1.356, 6.888, 9.317], [4.318, 4.86, 8.17], [4.609, 4.017, 3.818], [6.48, 1.018, 4.369], [7.268, 1.283, 10.242], [8.267, 3.166, 8.772], [3.586, 3.708, 1.263], [10.54, 8.928, 8.904], [5.585, 5.369, 5.789], [8.836, 0.521, 5.623], [9.363, 6.602, 4.653], [6.979, 0.93, 7.378], [0.105, 8.592, 6.395], [0.681, 5.629, 6.603], [4.033, 6.486, 3.926], [1.275, 7.271, 4.025], [4.998, 9.132, 9.827], [4.35, 6.548, 10.323]], "Si": [[7.444, 3.023, 10.241], [1.03, 8.445, 9.693], [4.863, 7.93, 0.032], [0.439, 1.909, 7.851], [4.179, 5.181, 4.864], [5.713, 4.75, 7.366], [5.45, 1.629, 7.45], [4.893, 3.791, 2.225], [5.512, 1.068, 3.127]], "Ti": [[8.431, 0.746, 0.908], [8.496, 5.586, 9.073], [10.238, 6.871, 6.295]], "Zr": [[1.253, 9.194, 4.8], [10.471, 7.001, 2.761], [9.48, 9.814, 7.297], [0.629, 3.922, 5.156], [2.728, 1.175, 5.363], [7.594, 6.054, 1.281], [8.524, 2.446, 6.888], [9.209, 8.858, 10.572], [3.657, 9.335, 7.801], [4.351, 4.534, 10.417], [9.868, 0.45, 3.871], [0.721, 5.224, 10.767], [2.455, 5.765, 7.841], [3.478, 10.438, 1.872], [7.053, 8.989, 2.422], [6.728, 10.235, 5.667], [9.787, 3.58, 2.407], [2.807, 7.285, 2.653], [0.551, 1.518, 0.349], [6.455, 10.518, 9.297], [7.587, 5.565, 4.587]]}}, "structure_relaxed_by_dft": {"cubic_cell_side_angstrom": 10.836, "positions_angstrom": {"O": [[2.677, 10.084, 6.146], [8.093, 4.17, 5.81], [9.086, 6.684, 7.516], [0.948, 0.395, 4.52], [5.578, 9.555, 7.283], [5.655, 4.997, 1.438], [4.729, 0.883, 8.748], [2.027, 2.848, 4.213], [8.216, 10.706, 2.642], [6.837, 5.553, 8.079], [10.152, 4.993, 9.402], [1.42, 6.332, 1.582], [6.952, 6.941, 3.15], [5.829, 2.417, 2.247], [6.043, 9.248, 4.128], [1.833, 2.292, 6.796], [0.053, 4.891, 3.607], [9.822, 0.123, 10.787], [10.09, 1.436, 2.059], [6.176, 7.694, 0.881], [5.569, 10.705, 1.986], [5.754, 3.257, 10.01], [0.734, 2.04, 9.277], [7.964, 4.558, 2.927], [10.299, 2.82, 6.968], [8.34, 7.03, 10.187], [0.358, 8.446, 0.389], [8.419, 2.687, 0.752], [2.928, 4.879, 5.825], [8.226, 8.918, 5.986], [5.919, 3.174, 7.18], [0.467, 3.435, 0.957], [2.178, 0.613, 0.908], [3.755, 8.507, 1.158], [10.369, 9.283, 3.73], [2.255, 9.353, 9.325], [7.633, 4.7, 10.546], [3.969, 0.939, 3.485], [3.195, 7.45, 7.345], [7.48, 9.875, 0.369], [8.201, 9.69, 8.752], [0.114, 0.298, 7.446], [8.816, 7.962, 1.77], [2.649, 9.282, 3.257], [2.311, 4.513, 9.67], [9.957, 2.596, 4.281], [9.731, 5.569, 1.372], [4.486, 1.326, 6.164], [1.38, 6.823, 9.363], [4.287, 4.89, 8.162], [4.682, 4.017, 3.836], [6.559, 1.07, 4.425], [7.189, 1.273, 10.268], [8.199, 3.102, 8.734], [3.603, 3.636, 1.302], [10.498, 8.76, 8.922], [5.534, 5.419, 5.796], [8.827, 0.546, 5.809], [9.286, 6.615, 4.591], [6.854, 0.942, 7.398], [0.176, 8.384, 6.383], [0.624, 5.435, 6.625], [4.004, 6.466, 3.897], [1.27, 7.297, 4.002], [4.983, 9.064, 9.75], [4.229, 6.524, 10.365]], "Si": [[7.395, 3.01, 10.204], [1.042, 8.381, 9.721], [4.817, 7.909, 0.033], [0.555, 1.819, 7.698], [4.154, 5.175, 4.85], [5.677, 4.783, 7.353], [5.338, 1.65, 7.461], [4.925, 3.774, 2.236], [5.602, 1.09, 3.159]], "Ti": [[8.393, 0.756, 0.926], [8.479, 5.596, 9.038], [10.215, 6.727, 6.233]], "Zr": [[1.257, 9.219, 4.831], [10.44, 6.938, 2.788], [9.572, 9.685, 7.262], [0.647, 3.735, 5.212], [2.731, 1.282, 5.215], [7.562, 6.038, 1.259], [8.289, 2.498, 6.795], [9.198, 8.843, 10.576], [3.616, 9.315, 7.783], [4.288, 4.501, 10.408], [9.789, 0.466, 3.929], [0.702, 5.205, 10.755], [2.405, 5.705, 7.817], [3.488, 10.464, 1.91], [7.008, 8.966, 2.411], [6.75, 10.183, 5.703], [9.766, 3.575, 2.425], [2.79, 7.291, 2.632], [0.544, 1.503, 0.325], [6.433, 10.477, 9.264], [7.496, 5.611, 4.538]]}}, "run_times": ["melt and quench on the learned potential PET-MAD-S 1.6 (with VASP's single points, to correct its pressure), 6 runs (99 to 102 atoms): 7,340 to 8,301 s each on 4 vCPUs (AMD EPYC).", "r²SCAN+rVV10 relaxation in VASP, 6 runs (99 to 102 atoms): 420 to 1,810 s each on 16 vCPUs (AMD EPYC, Intel Xeon).", "r²SCAN response to a field in VASP, 4 runs (99 to 102 atoms): 1,291 to 2,458 s each on 16 vCPUs (AMD EPYC, Intel Xeon).", "r²SCAN+rVV10 force constants in VASP, 4 runs (99 to 102 atoms): 514 to 692 s each on 16 vCPUs (AMD EPYC, Intel Xeon).", "r²SCAN+rVV10 elastic constants in VASP, 6 runs (99 to 102 atoms): 1,126 to 1,394 s each on 16 vCPUs (AMD EPYC, Intel Xeon).", "HSE06 levels in VASP, 4 runs (99 to 102 atoms): 257 to 290 s each on 16 vCPUs (AMD EPYC).", "r²SCAN optical spectrum in VASP, 4 runs (99 to 102 atoms): 538 to 1,188 s each on 16 vCPUs (AMD EPYC, Intel Xeon)."]}